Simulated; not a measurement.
{"formula": "CaHf4Rh5", "space_group": "P4/mmm", "property": "electric field gradients and quadrupole couplings", "method": {"name": "r²SCAN", "program": "dft", "known_error": "In our tests on 74 crystals, 83 quadrupole couplings of various elements lay typically 10% from the measured ones, and within 25% four times in five, though small ones can be far off."}, "notes": ["The gradients are for atoms at rest. Vzz is the tensor's principal value of largest size. A coupling is the size of eQVzz/h, for the isotope's tabulated quadrupole moment Q (Stone, IAEA, INDC(NDS)-0833, 2021). A site's number counts its element's sites in the structure's order.", "Spin–orbit coupling is left out, which can move the gradients at and beside Hf. In our tests it moved some heavy elements' by next to nothing, and Bi's in Bi₂Se₃ by over half."], "values": {"sites": {"Ca": {"Vzz_1e21_V_per_m2": -3.57, "asymmetry": 0.0, "Vzz_axis": "along c", "isotope": "43Ca", "quadrupole_coupling_size_MHz": 3.52, "highest_NQR_line_MHz": 0.755}, "Hf1": {"Vzz_1e21_V_per_m2": 1.92, "asymmetry": 0.0, "isotope": "177Hf", "quadrupole_coupling_size_MHz": 156, "highest_NQR_line_MHz": 33.5}, "Hf2": {"Vzz_1e21_V_per_m2": 2.58, "asymmetry": 0.0, "isotope": "177Hf", "quadrupole_coupling_size_MHz": 210, "highest_NQR_line_MHz": 45.1}, "Rh1": {"Vzz_1e21_V_per_m2": -1.33, "asymmetry": 0.0}, "Rh2": {"Vzz_1e21_V_per_m2": -4.14, "asymmetry": 0.0}, "Rh3": {"Vzz_1e21_V_per_m2": -1.77, "asymmetry": 0.0}}}, "structure": {"cell": {"a": 3.25, "c": 17.067}, "sites": [["Ca", "1a", 0, 0, 0], ["Hf", "2g", 0, 0, 0.2093], ["Hf", "2g", 0, 0, 0.4041], ["Rh", "1d", 0.5, 0.5, 0.5], ["Rh", "2h", 0.5, 0.5, 0.1285], ["Rh", "2h", 0.5, 0.5, 0.3132]], "relaxed_in": "r²SCAN", "starting_structure": "a calculated one from the Alexandria database"}, "ground_state": {"method": "r²SCAN", "program": "dft", "energy_above_hull_meV_per_atom": 23, "magnetic_order": "none"}, "notes_on_the_results": {"notes": ["At Hf1, Hf2, Rh1, Rh2 and Rh3, a coarser mesh of k-points may change the gradient by up to a quarter, or by 0.04 × 10²¹ V/m² where it is small."]}, "run_times": {"this_property": ["r²SCAN single point with electric field gradients (10 atoms, 2,166 k-points): 23 s on 16 vCPUs (AMD EPYC).", "r²SCAN single point with electric field gradients (10 atoms, 1,024 k-points): 49 s on 4 vCPUs (AMD EPYC).", "Together these used 9.4 vCPU-minutes."]}}